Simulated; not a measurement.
{"formula": "Th2N2S", "space_group": "P-3m1", "property": "spin–orbit splittings at the band edges", "method": {"name": "r²SCAN with spin–orbit coupling", "program": "dft", "known_error": "In our tests on 11 semiconductors with no atom heavier than tellurium, r²SCAN's split-off energies were typically 5% under the measured ones (in Carrier and Wei, arXiv:cond-mat/0403409), while its gaps are usually too narrow, and its spin splittings have had only one test against measurement (Sakano et al., arXiv:1205.3005)."}, "notes": ["The bands, and so the gap, were made self-consistent with spin–orbit coupling, with no atom moved.", "The crystal has an inversion, which with time reversal keeps every level twofold, so no band's spins are split.", "The remaining notes are on the crystal's structure and ground state.", "The gap in r²SCAN is typically 20 to 30% too narrow, by our tests."], "values": {"r²SCAN_gap_without_the_coupling_eV": 1.73, "r²SCAN_gap_with_the_coupling_eV": 1.68, "valence_top_at": "H", "conduction_bottom_at": "Γ", "valence_spin_splitting_meV": 0, "valence_spin_splitting_coefficient_α_eV_Å": 0, "conduction_spin_splitting_meV": 0, "conduction_spin_splitting_coefficient_α_eV_Å": 0}, "structure": {"cell": {"a": 4.017, "c": 6.953}, "sites": [["Th", "2d", "1/3", "2/3", 0.2887], ["N", "2d", "1/3", "2/3", 0.6304], ["S", "1a", 0, 0, 0]], "relaxed_in": "r²SCAN", "starting_structure": "a calculated one from the Materials Project"}, "ground_state": {"method": "r²SCAN", "program": "dft", "energy_above_hull_meV_per_atom": 0, "magnetic_order": "none"}, "notes_on_the_results": {"notes": ["Without the coupling, neither edge is a threefold level that lies clear of the other bands, so no split-off energy is given."]}, "run_times": {"this_property": ["r²SCAN+SOC single point with band energies (5 atoms, 144 k-points, with a search for the band edges over many further k-points): 6 s on 16 vCPUs (AMD EPYC)."]}}